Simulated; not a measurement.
{"formula": "Ba3RhIn2", "space_group": "C2/c", "property": "electric field gradients and quadrupole couplings", "method": {"name": "r²SCAN", "program": "dft", "known_error": "In our tests on 74 crystals, 83 quadrupole couplings of various elements lay typically 10% from the measured ones, and within 25% four times in five, though small ones can be far off."}, "notes": ["The gradients are for atoms at rest. Vzz is the tensor's principal value of largest size. A coupling is the size of eQVzz/h, for the isotope's tabulated quadrupole moment Q (Stone, IAEA, INDC(NDS)-0833, 2021). A site's number counts its element's sites in the structure's order.", "Spin–orbit coupling is left out, which can move the gradients at and beside In. In our tests it moved some heavy elements' by next to nothing, and Bi's in Bi₂Se₃ by over half."], "caution": "Some of these results are doubtful; see the notes after them.", "values": {"sites": {"Ba1": {"Vzz_1e21_V_per_m2": 5.37, "asymmetry": 0.19, "isotope": "137Ba", "quadrupole_coupling_size_MHz": 30.6, "highest_NQR_line_MHz": 15.4}, "Ba2": {"Vzz_1e21_V_per_m2": 8.5, "asymmetry": 0.36, "isotope": "137Ba", "quadrupole_coupling_size_MHz": 48.5, "highest_NQR_line_MHz": 24.8}, "Rh": {"Vzz_1e21_V_per_m2": -15.8, "asymmetry": 0.06}, "In": {"Vzz_1e21_V_per_m2": -16.1, "asymmetry": 0.4, "Vzz_axis": "towards a neighbouring Rh", "isotope": "115In", "quadrupole_coupling_size_MHz": 301, "highest_NQR_line_MHz": 49.5}}}, "structure": {"cell": {"a": 11.475, "b": 10.001, "c": 8.322, "beta": 105.99}, "sites": [["Ba", "4e", 0, 0.0702, 0.25], ["Ba", "8f", 0.1557, 0.4096, 0.9951], ["Rh", "4e", 0, 0.7665, 0.25], ["In", "8f", 0.1835, 0.2404, 0.6166]], "relaxed_in": "r²SCAN", "starting_structure": "a calculated one from the Alexandria database"}, "ground_state": {"method": "r²SCAN", "program": "dft", "energy_above_hull_meV_per_atom": 37, "magnetic_order": "none"}, "notes_on_the_results": {"notes": ["By Löwdin's projections, In's p orbital along the axis of Vzz holds 0.85 electrons, and the two across it 0.74 each on average. These counts move charge from anions to cations, so they compare only between sites with like neighbours, and to about 0.03 electron. In our tests an imbalance of under 0.2 electron followed the gradient poorly.", "At Ba1, Ba2 and Rh, a coarser mesh of k-points may change the gradient by up to a quarter, or by 0.04 × 10²¹ V/m² where it is small."]}, "run_times": {"this_property": ["r²SCAN single point with electric field gradients, 2 runs (12 atoms): 24 s (245 k-points) and 49 s (432 k-points) on 16 vCPUs (AMD EPYC).", "r²SCAN single point (12 atoms, 245 k-points): 34 s on 16 vCPUs (AMD EPYC).", "Together these used 29 vCPU-minutes."]}}